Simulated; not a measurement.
{"formula": "CaHg2", "space_group": "P6/mmm", "property": "surface energy and work function", "of": {"face": "(1 0 -1 0)", "termination": "Hg, with Ca at 1.43 Å beneath it as cut"}, "method": {"name": "r²SCAN on a slab", "program": "dft", "known_error": "In our r²SCAN tests, work functions were 0.2 eV too low on average and up to 0.7 (37 faces of 16 crystals), and five elements' mean surface energies within 21% of measurement; compounds' are untested."}, "notes": ["The surface stress is rough: in our test on one face of a metal, it went from 0.8 to 1.9 N/m with the mesh and the thickness.", "The cut breaks 22.6 Ca–Hg (3.37 Å) and 11.3 Hg–Hg (2.85 Å) bonds per nm², for the two new faces together.", "The slab is bare and stoichiometric. A learned potential (PET-OMat) chose its cut and starting positions, from which r²SCAN relaxed it. A reconstruction may have been missed, and no other thickness was tried.", "The values leave out spin–orbit coupling."], "structure": {"cell": {"a": 4.94, "c": 3.576}, "sites": [["Ca", "1a", 0, 0, 0], ["Hg", "2d", "1/3", "2/3", 0.5]], "relaxed_in": "r²SCAN", "starting_structure": "a calculated one from the Materials Project", "slab": {"atoms": 12, "thickness_A": 17.1, "surface_cell": {"a": 3.58, "b": 4.94, "gamma": 90.0}}}, "values": {"surface_energy_J_per_m2": 0.96, "work_function_eV": 4.14, "tensile_surface_stress_averaged_over_directions_N_per_m": 0.5, "outer_atoms_move_out_from_slab_middle_A": {"Hg": 0.16}}, "ground_state": {"method": "r²SCAN", "program": "dft", "energy_above_hull_meV_per_atom": 0, "magnetic_order": "none"}, "run_times": {"this_property": ["The learned potential PET-OMat, first guess at the structure, which DFT may not use (3 atoms): 9 s on 4 vCPUs (AMD EPYC).", "The learned potential PET-OMat, screening and relaxations of candidate slabs, 3 runs (at most 112 atoms): from 23 s (1 face) to 2.9 min (12 faces) on 16 vCPUs (AMD EPYC), summing to 3.9 min.", "r²SCAN relaxation in a fixed cell, 4 runs (cell with vacuum, 4 steps): from 13 s (12 atoms, 88 k-points) to 35 s (24 atoms, 40 k-points) on 16 vCPUs (AMD EPYC), summing to 94 s.", "r²SCAN single point, 4 runs: from 10 s (6 atoms, 1,463 k-points) to 27 s (24 atoms, 77 k-points, cell with vacuum) on 16 vCPUs (AMD EPYC), summing to 79 s.", "r²SCAN single point, 4 runs: from 10 s (3 atoms, 2,299 k-points) to 31 s (3 atoms, 2,816 k-points) on 4 vCPUs (AMD EPYC), summing to 1.7 min.", "Together these used 1.9 vCPU-hours.", "These runs were for 4 cuts of its faces together."]}}